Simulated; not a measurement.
{"formula": "C12H16N4O6S", "space_group": "P2_1", "property": "spin–orbit splittings at the band edges", "method": {"name": "r²SCAN with spin–orbit coupling", "program": "dft", "known_error": "In our tests on 11 semiconductors with no atom heavier than tellurium, r²SCAN's split-off energies were typically 5% under the measured ones (in Carrier and Wei, arXiv:cond-mat/0403409), while its gaps are usually too narrow, and its spin splittings have had only one test against measurement (Sakano et al., arXiv:1205.3005)."}, "notes": ["The bands, and so the gap, were made self-consistent with spin–orbit coupling, with no atom moved.", "Coordinates of k are in the reciprocal axes of the conventional cell.", "The remaining notes are on the crystal's structure and ground state.", "In a crystal of molecules, the gap in r²SCAN+rVV10 was typically 35 to 45% narrower than by G₀W₀ in our tests."], "values": {"r²SCAN_gap_without_the_coupling_eV": 3.57, "r²SCAN_gap_with_the_coupling_eV": 3.57, "valence_top_at": "near k = (0.21, 0.08, 0.25)", "conduction_bottom_at": "zone-boundary point k = (0.5, 0, −0.5)", "valence_spin_splitting_meV": 0, "conduction_spin_splitting_meV": 0, "conduction_spin_splitting_coefficient_α_eV_Å": "under 0.05"}, "structure": {"cell": {"a": 4.865, "b": 21.516, "c": 6.654, "beta": 103.14}, "sites": [["C", "2a", 0.0121, 0, 0.3436], ["C", "2a", 0.0118, 0.2262, 0.1189], ["C", "2a", 0.0171, 0.5673, 0.7355], ["C", "2a", 0.0638, 0.3352, 0.0642], ["C", "2a", 0.0649, 0.7544, 0.6916], ["C", "2a", 0.2669, 0.3738, 0.8265], ["C", "2a", 0.2548, 0.5625, 0.122], ["C", "2a", 0.2911, 0.2619, 0.8708], ["C", "2a", 0.298, 0.4818, 0.6818], ["C", "2a", 0.2913, 0.5659, 0.9028], ["C", "2a", 0.3617, 0.3164, 0.7729], ["C", "2a", 0.495, 0.3825, 0.5788], ["H", "2a", 0.1111, 0.2512, 0.4422], ["H", "2a", 0.1495, 0.1263, 0.476], ["H", "2a", 0.0776, 0.0054, 0.6465], ["H", "2a", 0.1029, 0.9724, 0.2369], ["H", "2a", 0.142, 0.4733, 0.0996], ["H", "2a", 0.1632, 0.0802, 0.2009], ["H", "2a", 0.1672, 0.1895, 0.1629], ["H", "2a", 0.1731, 0.7083, 0.9914], ["H", "2a", 0.1512, 0.6048, 0.1586], ["H", "2a", 0.2528, 0.7337, 0.6569], ["H", "2a", 0.3785, 0.4977, 0.5492], ["H", "2a", 0.4197, 0.6069, 0.8873], ["H", "2a", 0.3537, 0.6408, 0.5122], ["H", "2a", 0.4627, 0.5589, 0.2276], ["H", "2a", 0.4132, 0.9064, 0.5328], ["H", "2a", 0.4814, 0.1817, 0.6214], ["O", "2a", 0.0411, 0.6087, 0.5745], ["O", "2a", 0.0783, 0.5121, 0.1503], ["O", "2a", 0.1797, 0.9919, 0.5421], ["O", "2a", 0.3457, 0.207, 0.8395], ["O", "2a", 0.4417, 0.5103, 0.8672], ["O", "2a", 0.4669, 0.161, 0.4885], ["N", "2a", 0.1275, 0.386, 0.9756], ["N", "2a", 0.1356, 0.2762, 0.0184], ["N", "2a", 0.3522, 0.4159, 0.6987], ["N", "2a", 0.507, 0.3228, 0.619], ["S", "2a", 0.1343, 0.8364, 0.7494]], "relaxed_in": "r²SCAN+rVV10", "starting_structure": "a measured one from the Crystallography Open Database"}, "ground_state": {"method": "r²SCAN+rVV10", "program": "dft", "energy_above_hull_meV_per_atom": 217, "magnetic_order": "none"}, "notes_on_the_results": {"notes": ["Without the coupling, neither edge is a threefold level that lies clear of the other bands, so no split-off energy is given.", "Spins at the valence edge: the band's two branches lie within 1 meV of each other. The edge is a valley away from the k-points at which time reversal makes them meet, so it has no linear coefficient.", "Spins at the conduction edge: the band's two branches lie within 1 meV of each other. Near the zone-boundary point k = (0.5, 0, −0.5) they have no splitting that is linear in k, or one with a coefficient under 0.05 eV Å.", "The remaining notes are on the crystal's structure and ground state.", "Its volume ends 7% smaller than in the measured structure from which it began. The calculation leaves out thermal and zero-point expansion."]}, "run_times": {"this_property": ["r²SCAN single point, 2 runs (78 atoms): 20 s (20 k-points) and 34 s (56 k-points) on 16 vCPUs (AMD EPYC).", "r²SCAN single point with band energies, 3 runs (78 atoms, 20 k-points): from 21 s (bands at 15 k-points) to 91 s (bands at 68 k-points) on 16 vCPUs, summing to 2.4 min.", "r²SCAN+SOC single point with band energies (78 atoms, 20 k-points, with a search for the band edges over many further k-points): 3.9 min on 16 vCPUs (Intel Xeon).", "Together these used 1.9 vCPU-hours."]}}